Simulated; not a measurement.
{"formula": "K5CoO2Te", "space_group": "P4/mmm", "property": "relaxed structure and formation energy", "method": {"name": "r²SCAN+rVV10", "program": "dft"}, "notes": ["A learned potential took the relaxation's first steps, and DFT finished it. No distortion of lower symmetry was looked for, except any that an order of spins or orbitals brings, so the crystal may be unstable against one.", "The values with spin–orbit coupling rest on a further run, with no atom moved and the spins started along c. All the others leave it out.", "The hull is built from a list of measured and predicted phases of these elements, in the same method. Most of those were relaxed by a learned potential and then loosely by DFT, which in a few left the potential's cell as it was.", "In our tests the cohesive energies of 22 transition metals missed by 0.4 eV per atom on average, and a compound carries its elements' errors in proportion.", "A label such as K1 counts that element's sites, in the structure's order.", "Our list of phases has no other structure of this formula, so none was compared.", "Its gap is called direct or indirect in the zone of the magnetic cell, which is twice as large as the crystal's primitive cell and folds its bands.", "Without a U, the gap in r²SCAN+rVV10 of a compound with moments on an open d shell can be several times too narrow.", "r²SCAN+rVV10 can choose the wrong magnetic order, or give one to a crystal that really has none."], "values": {"formation_energy_eV_per_atom": -1.261, "energy_above_hull_meV_per_atom": 0, "cohesive_energy_eV_per_atom": 3.24, "band_gap_eV": 0.73, "gap_is_direct": true, "least_direct_gap_eV": 0.73, "density_g_per_cm3": 2.71, "volume_Å3_per_atom": 28.16, "magnetic_order": "antiferromagnetic", "kind_of_order_is_decided_in_this_method": true, "net_moment_μB_per_formula_unit": 0.0, "formation_energy_with_spin_orbit_eV_per_atom": -1.259, "band_gap_with_spin_orbit_eV": 0.7, "dimensions_of_bonding": 3, "is_polar": false, "nearest_neighbours_Å": {"Co–O": 1.74, "K–O": 2.67, "K–Te": 3.6}, "neighbours": {"K1": "2 O at 2.67 Å (180° apart), 8 K at 3.60 Å and 4 Te at 3.79 Å [KO₂Te₄ octahedron]", "K2": "2 O at 2.69 Å (169° apart), 2 Co at 3.34 Å, 2 K at 3.60 Å and 2 Te at 3.60 Å", "Co": "2 O at 1.74 Å (180° apart)", "O": "1 Co at 1.74 Å and 5 K (1 at 2.67 and 4 at 2.69 Å) [OCoK₅ octahedron, angles 84 to 96°]", "Te": "12 K (8 at 3.60 and 4 at 3.79 Å) [TeK₁₂ cuboctahedron]"}, "lowest_mixture_of_other_formulas": [{"formula": "K6OTe2", "space_group": "P-3m1", "share_of_atoms": 0.5, "formation_energy_eV_per_atom": -1.239, "structure_is_from": "Alexandria"}, {"formula": "K3CoO2", "space_group": "Pnma", "share_of_atoms": 0.333, "formation_energy_eV_per_atom": -1.235, "structure_is_from": "the Materials Project"}, {"formula": "K3CoO3", "space_group": "C2/m", "share_of_atoms": 0.13, "formation_energy_eV_per_atom": -1.504, "structure_is_by_analogy": true}, {"formula": "Co", "share_of_atoms": 0.037}], "energy_above_that_mixture_meV_per_atom": -35}, "structure": {"cell": {"a": 5.363, "c": 8.81}, "sites": [["K", "1a", 0, 0, 0], ["K", "4i", 0, 0.5, 0.2733], ["Co", "1b", 0, 0, 0.5], ["O", "2g", 0, 0, 0.3031], ["Te", "1c", 0.5, 0.5, 0]], "relaxed_in": "r²SCAN+rVV10", "before_relaxation": {"source": "a calculated one, made by putting other elements into a structure from the Materials Project or the Crystallography Open Database and relaxing it with the learned potential PET-OMat", "space_group": "P4/mmm", "cell": {"a": 5.483, "c": 8.943}, "sites": [["K", "1a", 0, 0, 0], ["K", "4i", 0, 0.5, 0.2702], ["Co", "1b", 0, 0, 0.5], ["O", "2g", 0, 0, 0.3024], ["Te", "1c", 0.5, 0.5, 0]]}}, "notes_on_the_results": {"notes": ["The formation energy is relative to bcc K, ferromagnetic fcc Co (lower in r²SCAN+rVV10 than its usual form), O₂ molecules and trigonal Te.", "The relaxed crystal is itself among the listed phases, one from Alexandria."], "on_the_method": {"known_error": "On compounds with a large volume per atom in our tests, it missed measured formation enthalpies by 0.06 eV per atom and volumes by 1.7% on average. Its competing phases and elements may have used any of our builds. Put on one zero, their energies agreed within 0.13 meV per atom in nine of ten, but about one magnetic run in fifty ended in another state."}}, "run_times": {"relaxation_and_ground_state": ["r²SCAN+rVV10 single point, 8 runs: from 6 s (9 atoms, 75 k-points, spin-polarised, light settings) to 19 s (18 atoms, 32 k-points, spin-polarised, light settings) on 4 vCPUs, summing to 1.8 min.", "r²SCAN+rVV10 single point, 4 runs (spin-polarised): from 6 s (18 atoms, 32 k-points, light settings) to 22 s (9 atoms, 256 k-points) on 16 vCPUs, summing to 47 s.", "r²SCAN+rVV10 relaxation (9 atoms, 64 k-points, spin-polarised, 5 steps): 9 s on 16 vCPUs (Intel Xeon).", "r²SCAN+rVV10 single point with band energies, 4 runs (18 atoms, spin-polarised): from 7 s (32 k-points, bands at 6 k-points) to 31 s (75 k-points, bands at 51 k-points) on 16 vCPUs, summing to 71 s.", "r²SCAN+rVV10+SOC single point with band energies (18 atoms, 32 k-points, bands at 6 k-points): 52 s on 16 vCPUs (AMD EPYC).", "Together these used 55 vCPU-minutes."]}}